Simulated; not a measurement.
{"material": "YNiP", "space_group": "P6_3/mmc (194)", "method": "Plane-wave PAW DFT in our DFT code, on a perfect, fully ordered crystal, which may really be disordered, or stable only at another pressure or temperature. The main method, r²SCAN, relaxed it at 0 K within its space group, and searched its primitive cell for a lower electronic or magnetic state. Its Fermi surface is in r²SCAN, PBEsol, LAK (the meta-GGA of Lebeda, Aschebrock and Kümmel), HSE06 and r²SCAN with spin–orbit coupling, all from that structure and any moments, with no further search. Spin–orbit coupling is left out unless it's named. The interpolated bands were cut into sheets at a row of energies, for a thermal mean at 295 K, and Chambers's formula was summed over the electrons' semiclassical orbits on them, without magnetic breakdown. Except in any section on phonons, the scattering isn't calculated. Every state is assumed to have either the same mean free path λ or the same relaxation time, whose size then cancels from the weak-field Hall coefficient. In r²SCAN, PBEsol, LAK, HSE06 and r²SCAN with spin–orbit coupling the sheets are the program's coarser ones, since the run with the usual ones failed. The Hall tensors for assumed scattering in r²SCAN, PBEsol, LAK, HSE06 and r²SCAN with spin–orbit coupling, at 295 K, and any bands' parts of them, come instead from further runs, in which our own code summed the weak-field limit of Chambers's formula over the sheets' triangles, with no orbits. Those sheets were cut at the usual accuracy, though in r²SCAN, PBEsol, LAK, HSE06 and r²SCAN with spin–orbit coupling without the program's optional refinement.", "definitions": "The Hall tensor R is that of E = (R B) × J, and is negative for electrons. Its mean is a third of its trace. The Hall density is 1/|eR|, from that mean, and counts the carriers only for a single round pocket. ρλ is the resistivity times an equal path, and its mean is that of the mean conductivity. The Hall mobility is the size of the mean R over the mean resistivity, so in an anisotropic metal it mixes directions. It's left out where the anisotropy is extreme, or puts it above the mobility for every choice of axes. The ballistic conductance is per area of the named plane. x lies along a, y in the plane of a and b, and z at right angles to both.", "tests": "Our tests, as shares of a Hall tensor's largest component (or of 0.5e-10 m³/C, if that is more), for assumed scattering: in the main method, finer meshes and sheets moved about 4,000 metals' tensors at 0 K by a median 0.3%, about one in 100 by over 10%, and the worst by 56%. Our own sum over the triangles stands in for the orbits where the usual sheets failed, where ρλ differs over tenfold between directions, or where the tensors at 0 and 295 K lie very far apart. In PBEsol, VASP with BoltzTraP2 repeated 131 cells of up to 8 atoms within a median 2.5% for equal paths and 5% for equal times, though a tenth were over about 20% off, and the worst 73%. The finer settings moved the mean transverse magnetoresistance at 100 T nm by a median 0.3% of itself and up to 20%, where it's over 0.001%. HSE06's k-mesh is twice as coarse as the others', and neither it nor the phonons' meshes were tested.", "lab_check": "Our Hall coefficients missed their lab check, which was fixed beforehand for equal paths. In 15 nonmagnetic compounds at room temperature, two of them silicides and none an aluminide, the main method's differed from the measured ones by a median 59%, with one sign wrong, and 5 of 14 elements' signs were wrong too. For equal times the compounds' differed by 57%, with no sign wrong. With the phonons' own scattering they differed by 39%, with no sign wrong, in the 14 that gave a value. Most of the measurements are of films or were read off figures, and three doubtful ones were left out. Other studies of three of our worst misses, which we looked for only afterwards, differ from those used by up to tenfold and lie nearer to ours, so these figures may overstate our errors up to twofold.", "series": ["Crystals in P6_3/mmc with 4 Ni, 4 P and 2+2 X in the primitive cell: Hall coefficients"], "doubts": ["Some of these results are doubtful; see the notes after them."], "with_the_phonons'_scattering": "Its phonons weren't calculated, so its stability is unchecked too.", "Hall_coefficient_at_295_K_for_assumed_scattering_1e-10_m3_C": {"r²SCAN": {"equal_mean_free_paths": {"field along a": -3.04, "field along c": 6.87, "mean": 0.263}, "equal_relaxation_times": {"field along a": -1.41, "field along c": 8.5, "mean": 1.9}}, "PBEsol": {"equal_mean_free_paths": {"field along a": -2.92, "field along c": 6.39, "mean": 0.184}, "equal_relaxation_times": {"field along a": -1.02, "field along c": 8.27, "mean": 2.08}}, "LAK": {"equal_mean_free_paths": {"field along a": -2.87, "field along c": 6.98, "mean": 0.411}, "equal_relaxation_times": {"field along a": -1.47, "field along c": 8.31, "mean": 1.79}}, "HSE06": {"equal_mean_free_paths": {"field along a": -3.34, "field along c": 7.25, "mean": 0.187}, "equal_relaxation_times": {"field along a": -0.92, "field along c": 10.3, "mean": 2.82}}, "r²SCAN with spin–orbit coupling": {"equal_mean_free_paths": {"field along a": -3.01, "field along c": 6.71, "mean": 0.232}, "equal_relaxation_times": {"field along a": -1.75, "field along c": 7.92, "mean": 1.48}}}, "its_mean_for_equal_paths": {"sign": "All 5 methods with a value have it positive, though they share that assumption.", "range_across_methods_1e-10_m3_C": 0.227, "as_percent_of_their_mean_size": 89.0}, "by_band_in_r²SCAN_for_equal_paths": {"about": "The bands near the Fermi level, upwards in energy, but for those with next to no part. Two that a screw axis sticks together on a face of the zone count as one.", "bands": [{"percent_of_the_conductivity": 5.8, "part_of_the_mean_Hall_coefficient_1e-10_m3_C": 0.632}, {"percent_of_the_conductivity": 11.8, "part_of_the_mean_Hall_coefficient_1e-10_m3_C": 0.617}, {"percent_of_the_conductivity": 14.3, "part_of_the_mean_Hall_coefficient_1e-10_m3_C": 0.577}, {"percent_of_the_conductivity": 17.7, "part_of_the_mean_Hall_coefficient_1e-10_m3_C": 0.555}, {"percent_of_the_conductivity": 50.4, "part_of_the_mean_Hall_coefficient_1e-10_m3_C": -2.12}]}, "magnetoresistance": {"about": "The rise of the resistivity in a field, in % and to no finer than 0.001, for equal paths. It depends only on the field times the path. A mean is over fields and currents along x, y and z. These values have no lab check.", "transverse_mean": {"r²SCAN": {"100 T nm": 0.34, "1000 T nm": 13.0}, "PBEsol": {"100 T nm": 0.4, "1000 T nm": 14.0}, "LAK": {"100 T nm": 0.33, "1000 T nm": 12.0}, "HSE06": {"100 T nm": 0.69, "1000 T nm": 20.0}, "r²SCAN with spin–orbit coupling": {"100 T nm": 1.5, "1000 T nm": 40.0}}, "longitudinal_mean": {"r²SCAN": {"100 T nm": 0.11, "1000 T nm": 4.0}, "PBEsol": {"100 T nm": 0.12, "1000 T nm": 4.3}, "LAK": {"100 T nm": 0.11, "1000 T nm": 3.9}, "HSE06": {"100 T nm": 0.13, "1000 T nm": 4.2}, "r²SCAN with spin–orbit coupling": {"100 T nm": 0.097, "1000 T nm": 2.8}}, "in_r²SCAN_at_100_T_nm": {"field along x": {"current along x": 0.12, "current along y": 0.19, "current along z": 0.47}, "field along y": {"current along x": 0.2, "current along y": 0.12, "current along z": 0.47}, "field along z": {"current along x": 0.37, "current along y": 0.37, "current along z": 0.097}}}, "Fermi_surface": {"r²SCAN": {"rho_lambda_1e-16_ohm_m2": {"along a": 14.8, "along c": 19.6, "mean": 16.1}, "mean_speed_1e5_m_s": 4.48, "ballistic_conductance_1e15_S_m2": {"(0001)": 0.383, "(10-10)": 0.488, "(11-20)": 0.485, "(10-11)": 0.485}}, "PBEsol": {"rho_lambda_1e-16_ohm_m2": {"along a": 14.6, "along c": 19.6, "mean": 16.0}, "mean_speed_1e5_m_s": 4.21, "ballistic_conductance_1e15_S_m2": {"(0001)": 0.389, "(10-10)": 0.495, "(11-20)": 0.494, "(10-11)": 0.491}}, "LAK": {"rho_lambda_1e-16_ohm_m2": {"along a": 14.8, "along c": 19.0, "mean": 16.0}, "mean_speed_1e5_m_s": 4.53, "ballistic_conductance_1e15_S_m2": {"(0001)": 0.388, "(10-10)": 0.489, "(11-20)": 0.486, "(10-11)": 0.486}}, "HSE06": {"rho_lambda_1e-16_ohm_m2": {"along a": 18.0, "along c": 20.3, "mean": 18.7}, "mean_speed_1e5_m_s": 5.32, "ballistic_conductance_1e15_S_m2": {"(0001)": 0.367, "(10-10)": 0.412, "(11-20)": 0.407, "(10-11)": 0.411}}, "r²SCAN with spin–orbit coupling": {"rho_lambda_1e-16_ohm_m2": {"along a": 14.8, "along c": 20.6, "mean": 16.3}, "mean_speed_1e5_m_s": 4.38, "ballistic_conductance_1e15_S_m2": {"(0001)": 0.364, "(10-10)": 0.487, "(11-20)": 0.484, "(10-11)": 0.483}}}, "at_0_K": {"Hall_coefficient_1e-10_m3_C": {"r²SCAN": {"equal_mean_free_paths": {"field along a": -3.12, "field along c": 6.93, "mean": 0.227}, "equal_relaxation_times": {"field along a": -1.44, "field along c": 8.76, "mean": 1.96}}}, "largest_change_of_a_component_with_finer_meshes_and_sheets_in_r²SCAN": {"equal_mean_free_paths": {"1e-10_m3_C": 0.009, "percent_of_the_largest_component": 0.1}, "equal_relaxation_times": {"1e-10_m3_C": 0.12, "percent_of_the_largest_component": 1.3}}}, "copper_calculated_likewise": {"Hall_coefficient_at_295_K_1e-10_m3_C": {"with_the_phonons'_scattering": {"r²SCAN": -0.399, "PBEsol": -0.389, "RPBE": -0.477}, "equal_mean_free_paths": {"r²SCAN": -0.357, "PBEsol": -0.358, "LAK": -0.35, "HSE06": -0.375}, "equal_relaxation_times": {"r²SCAN": -0.452, "PBEsol": -0.453, "LAK": -0.444, "HSE06": -0.472}}, "transverse_magnetoresistance_at_100_T_nm_percent": {"r²SCAN": 0.027, "PBEsol": 0.027, "LAK": 0.027, "HSE06": 0.028}}, "structure_in_r²SCAN": {"conventional_cell": {"lengths_A": [3.8695, 3.8695, 15.5974], "angles_deg": [90.0, 90.0, 120.0]}, "primitive_vectors_A": [[3.8695, 0.0, 0.0], [-1.9347, 3.3511, 0.0], [0.0, 0.0, 15.5974]], "fractional_sites": [["Y", 0.0, 0.0, 0.0], ["Y", 0.0, 0.0, 0.5], ["Y", 0.0, 0.0, 0.25], ["Y", 0.0, 0.0, 0.75], ["Ni", 0.3333, 0.6667, 0.1279], ["Ni", 0.6667, 0.3333, 0.6279], ["Ni", 0.6667, 0.3333, 0.8721], ["Ni", 0.3333, 0.6667, 0.3721], ["P", 0.3333, 0.6667, 0.6232], ["P", 0.6667, 0.3333, 0.1232], ["P", 0.6667, 0.3333, 0.3768], ["P", 0.3333, 0.6667, 0.8768]]}, "notes_on_the_results": {"doubts": ["In r²SCAN its bands' parts of the mean Hall coefficient for equal paths nearly cancel, so unequal scattering could change even its sign."]}, "run_times": ["r²SCAN relaxation of the crystal, with a search for lower electronic states, in our DFT code (12 atoms): 81 s on 32 vCPUs (AMD EPYC).", "r²SCAN Fermi sheets at 295 K, with their orbits in a magnetic field, in our DFT code, in which at least one calculation stopped for want of memory: 51 s on 16 vCPUs (Intel Xeon).", "r²SCAN Fermi sheets at 295 K, with their orbits in a magnetic field, in our DFT code (12 atoms): 117 s on 16 vCPUs (Intel Xeon).", "r²SCAN Fermi sheets at 0 K, with their orbits in a magnetic field, in our DFT code, 2 runs (12 atoms): 45 to 66 s each on 16 vCPUs (Intel Xeon).", "PBEsol Fermi sheets at 295 K, with their orbits in a magnetic field, in our DFT code, in which at least one calculation stopped for want of memory: 110 s on 16 vCPUs (AMD EPYC).", "PBEsol Fermi sheets at 295 K, with their orbits in a magnetic field, in our DFT code (12 atoms): 30 s on 16 vCPUs (AMD EPYC).", "LAK Fermi sheets at 295 K, with their orbits in a magnetic field, in our DFT code, in which at least one calculation stopped for want of memory: 46 s on 16 vCPUs (AMD EPYC).", "LAK Fermi sheets at 295 K, with their orbits in a magnetic field, in our DFT code (12 atoms): 29 s on 16 vCPUs (AMD EPYC).", "HSE06 Fermi sheets at 295 K, with their orbits in a magnetic field, in our DFT code, in which at least one calculation stopped for want of memory: 128 s on 16 vCPUs (AMD EPYC).", "HSE06 Fermi sheets at 295 K, with their orbits in a magnetic field, in our DFT code (12 atoms): 117 s on 16 vCPUs (Intel Xeon).", "r²SCAN with spin–orbit coupling Fermi sheets at 295 K, with their orbits in a magnetic field, in our DFT code, in which at least one calculation stopped for want of memory: 179 s on 16 vCPUs (AMD EPYC 9755).", "r²SCAN with spin–orbit coupling Fermi sheets at 295 K, with their orbits in a magnetic field, in our DFT code (12 atoms): 67 s on 16 vCPUs (AMD EPYC).", "r²SCAN Fermi sheets at 295 K, for the sum over their triangles, in our DFT code (12 atoms): 23 s on 16 vCPUs (AMD EPYC).", "PBEsol Fermi sheets at 295 K, for the sum over their triangles, in our DFT code (12 atoms): 20 s on 16 vCPUs (AMD EPYC).", "LAK Fermi sheets at 295 K, for the sum over their triangles, in our DFT code (12 atoms): 38 s on 16 vCPUs (Intel Xeon).", "HSE06 Fermi sheets at 295 K, for the sum over their triangles, in our DFT code (12 atoms): 141 s on 16 vCPUs (Intel Xeon).", "r²SCAN with spin–orbit coupling Fermi sheets at 295 K, for the sum over their triangles, in our DFT code (12 atoms): 130 s on 16 vCPUs (Intel Xeon)."]}